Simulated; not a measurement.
{"material": "Ti₂Pd₃ on diamond(111)", "family": "contacts to diamond", "design": {"semiconductor": "diamond", "face": "(111)", "contact": "Ti2Pd3", "termination": null}, "name": "Ti₂Pd₃ on diamond(111)", "semiconductor": "diamond", "semiconductor_face": "(111)", "contact": "Ti2Pd3", "contact_structure": "relaxed from COD 1522188", "contact_space_group": "Cmcm", "spin": "none, so any magnetic order is left out", "terminating_element": null, "segregated_element": null, "method": "Periodic cells of alternating semiconductor and contact, each with two interfaces and its own orientation of the contact, which takes the strain. The learned potential PET-MAD chose each cell's endings and arrangement. Our DFT code then relaxed all but the semiconductor's middle in r²SCAN (PAW, 480 eV). A barrier joins r²SCAN's Fermi level to the bulk's HSE06 band edges through the electrostatic potential in that middle, with spin–orbit coupling in the valence edge. It and the interface energy are means of the cell's two interfaces. The interface energy is against the bulk semiconductor and the strained contact, whose strain energy is the learned potential's, at the chemical potentials given, which are in the middle of any range that is left free, and against the pure element for any added atoms. That with no reservoir has each cell at the potentials that favour it least, of those that the two crystals allow. A relaxation has settled once its forces are under 0.12 eV/Å and the next step promises under 0.03 eV, or once they are under 0.35 eV/Å and two steps have gained under 0.03 eV.", "check_against_measurements": {"summary": "This method failed its comparison with measurements on such contacts. Against published hole barriers of 38 contacts on bare or terminated diamond, it was 0.62 eV off (root mean square), and 0.31 eV too high on average. The difference between two contacts or terminations was 0.66 eV off, which ties with the 0.67 eV of predicting none. Compounds and interface energies are unchecked. That comparison came before terminated faces were made to keep their order, and a rerun of most of those cases was no better. The calculated gap is 5.30 eV, against a measured 5.47 (as quoted by Baumann and Nemanich, Journal of Applied Physics 83, 2072, 1998). So these values are this method's, and aren't known to be a real contact's.", "properties": {}}, "notes": ["every interface is clean and at 0 K; the search lets the outer 3 to 4 Å of each crystal mix, which for a reactive metal can take up most or all of the contact, as that may be only 11 Å thick", "the search is short and can miss the lowest arrangement, and the barriers have no image lowering or band bending", "the k-mesh is shifted to leave out the zone's centre, so states at a band's very edge aren't sampled; a negative barrier means that the Fermi level lies in the band, and its size is rough", "VASP supplied the band edges' small steps from the k-mesh to the true extrema, and the spin–orbit shift"], "electron_barrier_eV": 3.85, "hole_barrier_eV": 1.44, "hse06_band_gap_eV": 5.3, "interface_energy_J_per_m2": 2.84, "interface_energy_with_no_reservoir_J_per_m2": 3.35, "values_are": "means over the cells", "cells_without_a_result": 0, "barrier_standard_error_eV": 0.1, "barrier_standard_error_is": "from the 0.14 eV by which such a contact's cells usually scatter", "chemical_potentials_against_the_elements_eV": {"C": 0.0, "Ti": -0.79, "Pd": -0.52}, "cells": [{"contact_face": "(111)", "contact_strains_percent": [3.2, -0.5], "area_angstrom2": 49.4, "formula": "C198Pd24Ti20", "electron_barrier_eV": 3.87, "hole_barrier_eV": 1.43, "interface_energy_J_per_m2": 2.84, "k_mesh": [4, 4, 1], "largest_force_eV_per_angstrom": 0.309, "relaxation_settled": true, "thickest_mixed_layer_angstrom": 0.0, "contact_atoms": 44, "contact_atoms_over_3.6_angstrom_from_the_semiconductors": 30, "structure_from_the_learned_potential": {"lattice_angstrom": [[-1.259, 6.541, 0.0], [-7.553, 0.0, 0.0], [0.709, 1.549, 36.971]], "species": ["Ti", "Pd", "Pd", "Pd", "Pd", "Pd", "Pd", "Ti", "Ti", "Ti", "Ti", "C", "C", "C", "C", "C", "C", "C", "C", "C", "C", "C", "C", "C", "C", "C", "C", "C", "C", "C", "C", "C", "C", "C", "C", "C", "C", "C", "C", "C", "C", "C", "C", "C", "C", "C", "C", "C", "C", "C", "C", "C", "C", "C", "C", "C", "C", "C", "C", "C", "C", "C", "C", "C", "C", "C", "C", "C", "C", "C", "C", "C", "C", "C", "C", "C", "C", "C", "C", "C", "C", "C", "C", "C", "C", "C", "C", "C", "C", "C", "C", "C", "C", "C", "C", "C", "C", "C", "C", "C", "C", "C", "C", "C", "C", "C", "C", "C", "C", "C", "C", "C", "C", "C", "C", "C", "C", "C", "C", "C", "C", "C", "C", "C", "C", "C", "C", "C", "C", "C", "C", "C", "C", "C", "C", "C", "C", "C", "C", "C", "C", "C", "C", "C", "C", "C", "C", "C", "C", "C", "C", "C", "C", "C", "C", "C", "C", "C", "C", "C", "C", "C", "C", "C", "C", "C", "C", "C", "C", "C", "C", "C", "C", "C", "C", "C", "C", "C", "C", "C", "C", "C", "C", "C", "C", "C", "C", "C", "C", "C", "C", "C", "C", "C", "C", "C", "C", "C", "C", "C", "C", "C", "C", "C", "C", "C", "C", "C", "C", "Ti", "Ti", "Ti", "Ti", "Pd", "Pd", "Pd", "Pd", "Pd", "Pd", "Ti", "Ti", "Ti", "Ti", "Pd", "Pd", "Pd", "Pd", "Pd", "Pd", "Ti", "Ti", "Ti", "Ti", "Pd", "Pd", "Pd", "Pd", "Pd", "Pd", "Ti", "Ti", "Ti"], "cartesian_positions_angstrom": [[-6.513, 1.282, -14.969], [-2.167, 4.216, -14.316], [-1.703, 0.71, -14.227], [-5.662, 6.482, -14.1], [-4.93, 3.545, -13.952], [-7.551, 2.743, -13.211], [-8.451, 6.274, -12.798], [-2.496, 2.508, -12.304], [-3.549, 5.382, -12.295], [-6.408, 4.877, -12.134], [-5.281, 1.45, -12.099], [-2.536, 4.343, -10.566], [-8.806, 6.531, -10.576], [-1.276, 2.192, -10.544], [-2.521, 0.009, -10.538], [-3.795, 2.163, -10.533], [-5.029, 4.391, -10.526], [-6.294, 6.524, -10.503], [-7.552, 4.36, -10.487], [-6.314, 2.197, -10.496], [-1.256, 0.731, -10.094], [-1.266, 5.08, -10.072], [-2.538, 2.908, -10.046], [-7.569, 2.907, -10.054], [-5.04, 2.923, -10.05], [-6.309, 0.722, -10.05], [-3.778, 5.089, -10.031], [-3.773, 0.713, -10.029], [-6.294, 5.097, -9.976], [-1.253, 0.728, -8.488], [-1.273, 5.088, -8.484], [-2.527, 2.907, -8.475], [-7.566, 2.904, -8.477], [-3.776, 5.091, -8.466], [-5.036, 2.911, -8.473], [-3.781, 0.727, -8.464], [-6.3, 0.727, -8.468], [-6.292, 5.094, -8.446], [-1.264, 3.637, -7.973], [-7.569, 5.815, -7.96], [-5.041, 1.455, -7.965], [-2.518, 5.819, -7.973], [-2.518, 1.45, -7.97], [-7.556, 1.453, -7.966], [-3.781, 3.634, -7.962], [-6.302, 3.628, -7.967], [-5.031, 5.823, -7.947], [-7.558, 5.816, -6.416], [-5.037, 1.458, -6.416], [-7.558, 1.454, -6.418], [-1.266, 3.635, -6.424], [-3.775, 3.634, -6.419], [-2.521, 5.822, -6.424], [-6.3, 3.633, -6.426], [-2.516, 1.462, -6.422], [-5.036, 5.818, -6.41], [-3.776, 2.181, -5.907], [-2.522, 4.369, -5.907], [-1.26, 2.181, -5.902], [-6.299, 2.182, -5.911], [-2.519, 0.009, -5.907], [-6.298, 6.545, -5.904], [-5.038, 4.36, -5.906], [-8.814, 6.543, -5.906], [-7.557, 4.36, -5.906], [-2.515, 4.362, -4.366], [-1.258, 2.18, -4.362], [-6.286, 2.175, -4.371], [-3.775, 2.182, -4.368], [-2.51, 0.004, -4.368], [-5.028, 0.003, -4.366], [-0.003, 0.001, -4.367], [-5.034, 4.363, -4.367], [-7.551, 4.361, -4.368], [-5.033, 2.91, -3.851], [-6.294, 5.091, -3.851], [-6.293, 0.721, -3.857], [-2.518, 2.909, -3.85], [-3.775, 5.091, -3.852], [-3.769, 0.729, -3.852], [-7.547, 2.906, -3.855], [-1.255, 5.089, -3.852], [-1.256, 0.727, -3.848], [-5.036, 2.907, -2.313], [-6.294, 5.088, -2.313], [-6.294, 0.727, -2.313], [-2.518, 2.907, -2.313], [-3.777, 5.088, -2.313], [-3.777, 0.727, -2.313], [-7.553, 2.907, -2.313], [-1.259, 5.088, -2.313], [-1.259, 0.727, -2.313], [-3.777, 3.634, -1.799], [-5.036, 5.814, -1.799], [-5.036, 1.454, -1.799], [-1.259, 3.634, -1.799], [-2.518, 5.814, -1.799], [-2.518, 1.454, -1.799], [-6.294, 3.634, -1.799], [-7.553, 5.814, -1.799], [-7.553, 1.454, -1.799], [-3.777, 3.634, -0.257], [-5.036, 5.814, -0.257], [-5.036, 1.454, -0.257], [-1.259, 3.634, -0.257], [-2.518, 5.814, -0.257], [-2.518, 1.454, -0.257], [-6.294, 3.634, -0.257], [-7.553, 5.814, -0.257], [-7.553, 1.454, -0.257], [-2.518, 4.361, 0.257], [-3.777, 6.541, 0.257], [-3.777, 2.18, 0.257], [-7.553, 4.361, 0.257], [-1.259, 6.541, 0.257], [-1.259, 2.18, 0.257], [-5.036, 4.361, 0.257], [-6.294, 6.541, 0.257], [-6.294, 2.18, 0.257], [-2.518, 4.361, 1.799], [-3.777, 6.541, 1.799], [-3.777, 2.18, 1.799], [-7.553, 4.361, 1.799], [-1.259, 6.541, 1.799], [-1.259, 2.18, 1.799], [-5.036, 4.361, 1.799], [-6.294, 6.541, 1.799], [-6.294, 2.18, 1.799], [-1.259, 5.088, 2.313], [-1.259, 0.727, 2.313], [-2.518, 2.907, 2.313], [-6.294, 5.088, 2.313], [-6.294, 0.727, 2.313], [-7.553, 2.907, 2.313], [-3.777, 5.088, 2.313], [-3.777, 0.727, 2.313], [-5.036, 2.907, 2.313], [-1.258, 5.084, 3.852], [-1.262, 0.725, 3.853], [-2.516, 2.906, 3.854], [-6.297, 5.085, 3.851], [-6.292, 0.724, 3.854], [-7.556, 2.905, 3.854], [-3.776, 5.087, 3.85], [-3.78, 0.723, 3.856], [-5.038, 2.906, 3.853], [-5.036, 1.454, 4.368], [-7.552, 1.448, 4.361], [-5.036, 5.809, 4.362], [-7.555, 5.812, 4.362], [-1.259, 3.633, 4.366], [-2.517, 5.809, 4.364], [-6.296, 3.634, 4.36], [-3.777, 3.633, 4.361], [-2.521, 1.452, 4.366], [-5.039, 1.456, 5.905], [-7.56, 1.452, 5.898], [-5.036, 5.816, 5.902], [-2.515, 1.449, 5.903], [-7.558, 5.812, 5.901], [-6.295, 3.631, 5.895], [-3.78, 3.636, 5.901], [-2.522, 5.814, 5.903], [-1.259, 3.635, 5.903], [-6.303, 2.178, 6.411], [-3.771, 2.18, 6.409], [-5.04, 0.0, 6.413], [-2.517, 4.358, 6.413], [-3.775, 6.543, 6.416], [-5.04, 4.361, 6.414], [-7.551, 4.358, 6.411], [-1.262, 2.181, 6.417], [-1.265, 6.542, 6.414], [-6.297, 2.174, 7.948], [-5.04, 0.002, 7.958], [-3.778, 2.181, 7.956], [-5.04, 4.37, 7.955], [-7.558, 4.358, 7.957], [-2.517, -0.004, 7.96], [-1.269, 2.186, 7.968], [-2.512, 4.355, 7.961], [-1.272, 6.546, 7.962], [-5.043, 2.91, 8.439], [-6.303, 0.725, 8.459], [-3.776, 0.724, 8.46], [-6.302, 5.09, 8.464], [-7.555, 2.9, 8.463], [-3.769, 5.084, 8.462], [-1.257, 5.094, 8.466], [-2.519, 2.907, 8.477], [-1.272, 0.734, 8.481], [-5.041, 2.894, 9.972], [-6.311, 0.746, 10.024], [-7.557, 2.905, 10.03], [-3.767, 5.084, 10.039], [-6.297, 5.071, 10.041], [-3.771, 0.734, 10.044], [-1.25, 5.088, 10.037], [-2.518, 2.913, 10.065], [-1.271, 0.726, 10.086], [-5.024, 5.795, 10.484], [-3.784, 3.634, 10.484], [-5.046, 1.467, 10.501], [-6.305, 3.607, 10.522], [-7.543, 5.832, 10.522], [-7.564, 1.446, 10.53], [-2.51, 5.802, 10.534], [-1.249, 3.654, 10.559], [-2.533, 1.462, 10.572], [-4.794, 0.007, 12.093], [-4.926, 3.124, 12.13], [-7.787, 2.616, 12.288], [-1.286, 5.485, 12.299], [-2.886, 1.719, 12.798], [-3.784, 5.256, 13.211], [-6.412, 4.447, 13.95], [-5.68, 1.516, 14.097], [-0.824, 0.751, 14.23], [-1.62, 3.775, 14.312], [-3.566, 0.176, 14.964], [-4.152, 3.387, 15.09], [-7.899, 5.949, 15.541], [-7.273, 2.638, 15.763], [-2.994, 5.441, 16.214], [-2.3, 1.963, 16.374], [-5.725, 4.908, 16.798], [-5.008, 1.266, 17.009], [-0.85, 4.203, 17.434], [-0.134, 0.716, 17.621], [-3.549, 3.544, 18.08], [-2.847, 0.172, 18.218], [-6.522, 2.828, 18.748], [-7.082, 6.0, 18.885], [-1.685, 2.289, 19.348], [-2.225, 5.346, 19.537], [-4.363, 1.731, 19.962], [-4.905, 4.634, 20.171], [-7.07, 1.043, 20.598], [-7.636, 4.103, 20.754], [-2.099, 0.365, 21.205], [-2.728, 3.594, 21.422], [-6.477, 6.154, 21.874]]}, "structure_relaxed_in_r2scan": {"lattice_angstrom": [[-1.259, 6.541, 0.0], [-7.553, 0.0, 0.0], [0.773, 1.603, 36.92]], "species": ["Ti", "Pd", "Pd", "Pd", "Pd", "Pd", "Pd", "Ti", "Ti", "Ti", "Ti", "C", "C", "C", "C", "C", "C", "C", "C", "C", "C", "C", "C", "C", "C", "C", "C", "C", "C", "C", "C", "C", "C", "C", "C", "C", "C", "C", "C", "C", "C", "C", "C", "C", "C", "C", "C", "C", "C", "C", "C", "C", "C", "C", "C", "C", "C", "C", "C", "C", "C", "C", "C", "C", "C", "C", "C", "C", "C", "C", "C", "C", "C", "C", "C", "C", "C", "C", "C", "C", "C", "C", "C", "C", "C", "C", "C", "C", "C", "C", "C", "C", "C", "C", "C", "C", "C", "C", "C", "C", "C", "C", "C", "C", "C", "C", "C", "C", "C", "C", "C", "C", "C", "C", "C", "C", "C", "C", "C", "C", "C", "C", "C", "C", "C", "C", "C", "C", "C", "C", "C", "C", "C", "C", "C", "C", "C", "C", "C", "C", "C", "C", "C", "C", "C", "C", "C", "C", "C", "C", "C", "C", "C", "C", "C", "C", "C", "C", "C", "C", "C", "C", "C", "C", "C", "C", "C", "C", "C", "C", "C", "C", "C", "C", "C", "C", "C", "C", "C", "C", "C", "C", "C", "C", "C", "C", "C", "C", "C", "C", "C", "C", "C", "C", "C", "C", "C", "C", "C", "C", "C", "C", "C", "C", "C", "C", "C", "C", "C", "Ti", "Ti", "Ti", "Ti", "Pd", "Pd", "Pd", "Pd", "Pd", "Pd", "Ti", "Ti", "Ti", "Ti", "Pd", "Pd", "Pd", "Pd", "Pd", "Pd", "Ti", "Ti", "Ti", "Ti", "Pd", "Pd", "Pd", "Pd", "Pd", "Pd", "Ti", "Ti", "Ti"], "cartesian_positions_angstrom": [[-6.504, 1.262, -14.987], [-2.203, 4.108, -14.297], [-1.738, 0.703, -14.231], [-5.678, 6.433, -14.072], [-4.935, 3.584, -13.923], [-7.542, 2.74, -13.259], [-8.432, 6.247, -12.846], [-2.462, 2.408, -12.264], [-3.52, 5.366, -12.306], [-6.429, 4.863, -12.114], [-5.319, 1.477, -12.12], [-2.523, 4.348, -10.558], [-8.8, 6.535, -10.568], [-1.255, 2.193, -10.533], [-2.516, 0.023, -10.533], [-3.8, 2.16, -10.532], [-5.026, 4.394, -10.509], [-6.289, 6.536, -10.498], [-7.568, 4.355, -10.49], [-6.321, 2.205, -10.498], [-1.246, 0.732, -10.09], [-1.262, 5.086, -10.078], [-2.531, 2.913, -10.049], [-7.568, 2.917, -10.05], [-5.044, 2.927, -10.05], [-6.308, 0.725, -10.044], [-3.776, 5.098, -10.031], [-3.77, 0.715, -10.028], [-6.297, 5.101, -9.98], [-1.257, 0.729, -8.49], [-1.269, 5.085, -8.488], [-2.525, 2.909, -8.479], [-7.56, 2.9, -8.474], [-3.767, 5.092, -8.467], [-5.04, 2.908, -8.471], [-3.77, 0.725, -8.466], [-6.298, 0.733, -8.469], [-6.302, 5.092, -8.445], [-1.261, 3.632, -7.975], [-7.569, 5.819, -7.966], [-5.031, 1.451, -7.973], [-2.512, 5.82, -7.976], [-2.516, 1.459, -7.975], [-7.56, 1.45, -7.967], [-3.782, 3.633, -7.973], [-6.302, 3.633, -7.965], [-5.032, 5.815, -7.961], [-7.555, 5.819, -6.419], [-5.033, 1.455, -6.427], [-7.552, 1.455, -6.418], [-1.259, 3.634, -6.425], [-3.773, 3.639, -6.424], [-2.518, 5.817, -6.428], [-6.3, 3.631, -6.421], [-2.514, 1.455, -6.425], [-5.033, 5.813, -6.417], [-3.774, 2.184, -5.917], [-2.514, 4.364, -5.912], [-1.26, 2.182, -5.913], [-6.29, 2.178, -5.908], [-2.515, 0.002, -5.914], [-6.293, 6.544, -5.911], [-5.038, 4.356, -5.913], [-8.815, 6.542, -5.911], [-7.556, 4.365, -5.911], [-2.517, 4.362, -4.368], [-1.254, 2.178, -4.371], [-6.291, 2.182, -4.366], [-3.772, 2.184, -4.373], [-2.515, 0.004, -4.372], [-5.031, 0.005, -4.37], [0.008, -0.005, -4.369], [-5.033, 4.365, -4.371], [-7.546, 4.358, -4.367], [-5.031, 2.911, -3.856], [-6.291, 5.094, -3.854], [-6.291, 0.728, -3.855], [-2.512, 2.906, -3.856], [-3.775, 5.092, -3.854], [-3.772, 0.731, -3.855], [-7.551, 2.904, -3.853], [-1.254, 5.082, -3.854], [-1.252, 0.723, -3.856], [-5.036, 2.907, -2.313], [-6.294, 5.088, -2.313], [-6.294, 0.727, -2.313], [-2.518, 2.907, -2.313], [-3.777, 5.088, -2.313], [-3.777, 0.727, -2.313], [-7.553, 2.907, -2.313], [-1.259, 5.088, -2.313], [-1.259, 0.727, -2.313], [-3.777, 3.634, -1.799], [-5.036, 5.814, -1.799], [-5.036, 1.454, -1.799], [-1.259, 3.634, -1.799], [-2.518, 5.814, -1.799], [-2.518, 1.454, -1.799], [-6.294, 3.634, -1.799], [-7.553, 5.814, -1.799], [-7.553, 1.454, -1.799], [-3.777, 3.634, -0.257], [-5.036, 5.814, -0.257], [-5.036, 1.454, -0.257], [-1.259, 3.634, -0.257], [-2.518, 5.814, -0.257], [-2.518, 1.454, -0.257], [-6.294, 3.634, -0.257], [-7.553, 5.814, -0.257], [-7.553, 1.454, -0.257], [-2.518, 4.361, 0.257], [-3.777, 6.541, 0.257], [-3.777, 2.18, 0.257], [-7.553, 4.361, 0.257], [-1.259, 6.541, 0.257], [-1.259, 2.18, 0.257], [-5.036, 4.361, 0.257], [-6.294, 6.541, 0.257], [-6.294, 2.18, 0.257], [-2.518, 4.361, 1.799], [-3.777, 6.541, 1.799], [-3.777, 2.18, 1.799], [-7.553, 4.361, 1.799], [-1.259, 6.541, 1.799], [-1.259, 2.18, 1.799], [-5.036, 4.361, 1.799], [-6.294, 6.541, 1.799], [-6.294, 2.18, 1.799], [-1.259, 5.088, 2.313], [-1.259, 0.727, 2.313], [-2.518, 2.907, 2.313], [-6.294, 5.088, 2.313], [-6.294, 0.727, 2.313], [-7.553, 2.907, 2.313], [-3.777, 5.088, 2.313], [-3.777, 0.727, 2.313], [-5.036, 2.907, 2.313], [-1.259, 5.085, 3.856], [-1.259, 0.725, 3.853], [-2.517, 2.906, 3.854], [-6.294, 5.084, 3.855], [-6.294, 0.724, 3.855], [-7.554, 2.907, 3.857], [-3.775, 5.087, 3.854], [-3.776, 0.723, 3.852], [-5.034, 2.901, 3.855], [-5.034, 1.448, 4.369], [-7.553, 1.451, 4.369], [-5.035, 5.813, 4.367], [-7.553, 5.812, 4.372], [-1.261, 3.632, 4.375], [-2.517, 5.814, 4.372], [-6.292, 3.63, 4.37], [-3.776, 3.633, 4.367], [-2.519, 1.451, 4.366], [-5.035, 1.448, 5.911], [-7.555, 1.448, 5.912], [-5.034, 5.812, 5.908], [-2.52, 1.454, 5.909], [-7.556, 5.811, 5.915], [-6.294, 3.632, 5.914], [-3.775, 3.633, 5.911], [-2.52, 5.814, 5.916], [-1.258, 3.631, 5.919], [-6.296, 2.176, 6.422], [-3.777, 2.179, 6.423], [-5.035, -0.006, 6.423], [-2.517, 4.361, 6.429], [-3.779, 6.543, 6.426], [-5.034, 4.361, 6.425], [-7.553, 4.359, 6.431], [-1.26, 2.174, 6.428], [-1.263, 6.538, 6.431], [-6.302, 2.18, 7.966], [-5.042, -0.004, 7.968], [-3.77, 2.176, 7.97], [-5.03, 4.364, 7.968], [-7.555, 4.362, 7.979], [-2.518, 0.0, 7.974], [-1.265, 2.174, 7.978], [-2.516, 4.356, 7.98], [-1.264, 6.542, 7.981], [-5.034, 2.906, 8.449], [-6.298, 0.727, 8.469], [-3.781, 0.721, 8.471], [-6.294, 5.084, 8.471], [-7.566, 2.905, 8.47], [-3.771, 5.091, 8.478], [-1.257, 5.091, 8.478], [-2.512, 2.902, 8.488], [-1.268, 0.724, 8.491], [-5.034, 2.892, 9.983], [-6.305, 0.737, 10.031], [-7.557, 2.896, 10.033], [-3.764, 5.078, 10.053], [-6.288, 5.067, 10.049], [-3.762, 0.728, 10.046], [-1.247, 5.083, 10.048], [-2.516, 2.91, 10.079], [-1.274, 0.718, 10.091], [-5.012, 5.788, 10.498], [-3.764, 3.64, 10.491], [-5.043, 1.456, 10.5], [-6.305, 3.601, 10.511], [-7.532, 5.833, 10.534], [-7.56, 1.43, 10.535], [-2.524, 5.799, 10.535], [-1.254, 3.648, 10.56], [-2.53, 1.46, 10.568], [-4.755, -0.029, 12.12], [-4.903, 3.126, 12.115], [-7.816, 2.624, 12.307], [-1.319, 5.579, 12.267], [-2.903, 1.741, 12.847], [-3.796, 5.25, 13.262], [-6.404, 4.403, 13.925], [-5.663, 1.554, 14.07], [-0.789, 0.744, 14.234], [-1.583, 3.878, 14.3], [-3.58, 0.183, 14.99], [-4.165, 3.41, 15.086], [-7.835, 5.968, 15.527], [-7.26, 2.662, 15.741], [-2.962, 5.437, 16.228], [-2.304, 2.015, 16.321], [-5.682, 4.938, 16.81], [-5.001, 1.288, 16.99], [-0.783, 4.215, 17.439], [-0.114, 0.755, 17.584], [-3.524, 3.55, 18.083], [-2.838, 0.22, 18.191], [-6.474, 2.825, 18.731], [-7.048, 6.036, 18.838], [-1.645, 2.291, 19.338], [-2.234, 5.371, 19.482], [-4.311, 1.756, 19.932], [-4.888, 4.648, 20.112], [-7.008, 1.032, 20.601], [-7.608, 4.15, 20.693], [-2.048, 0.384, 21.18], [-2.734, 3.62, 21.395], [-6.403, 6.179, 21.835]]}}, {"contact_face": "(111)", "contact_strains_percent": [3.2, -0.5], "area_angstrom2": 49.4, "formula": "C180Pd24Ti20", "electron_barrier_eV": 3.84, "hole_barrier_eV": 1.46, "interface_energy_J_per_m2": 2.84, "k_mesh": [4, 4, 1], "largest_force_eV_per_angstrom": 0.18, "relaxation_settled": true, "thickest_mixed_layer_angstrom": 0.0, "contact_atoms": 44, "contact_atoms_over_3.6_angstrom_from_the_semiconductors": 30, "structure_from_the_learned_potential": {"lattice_angstrom": [[-1.259, 6.541, 0.0], [-7.553, 0.0, 0.0], [-1.847, 0.387, 34.863]], "species": ["Ti", "Pd", "Pd", "Pd", "Pd", "Pd", "Pd", "Ti", "Ti", "Ti", "Ti", "C", "C", "C", "C", "C", "C", "C", "C", "C", "C", "C", "C", "C", "C", "C", "C", "C", "C", "C", "C", "C", "C", "C", "C", "C", "C", "C", "C", "C", "C", "C", "C", "C", "C", "C", "C", "C", "C", "C", "C", "C", "C", "C", "C", "C", "C", "C", "C", "C", "C", "C", "C", "C", "C", "C", "C", "C", "C", "C", "C", "C", "C", "C", "C", "C", "C", "C", "C", "C", "C", "C", "C", "C", "C", "C", "C", "C", "C", "C", "C", "C", "C", "C", "C", "C", "C", "C", "C", "C", "C", "C", "C", "C", "C", "C", "C", "C", "C", "C", "C", "C", "C", "C", "C", "C", "C", "C", "C", "C", "C", "C", "C", "C", "C", "C", "C", "C", "C", "C", "C", "C", "C", "C", "C", "C", "C", "C", "C", "C", "C", "C", "C", "C", "C", "C", "C", "C", "C", "C", "C", "C", "C", "C", "C", "C", "C", "C", "C", "C", "C", "C", "C", "C", "C", "C", "C", "C", "C", "C", "C", "C", "C", "C", "C", "C", "C", "C", "C", "C", "C", "C", "C", "C", "C", "C", "C", "C", "C", "C", "C", "Ti", "Ti", "Ti", "Ti", "Pd", "Pd", "Pd", "Pd", "Pd", "Pd", "Ti", "Ti", "Ti", "Ti", "Pd", "Pd", "Pd", "Pd", "Pd", "Pd", "Ti", "Ti", "Ti", "Ti", "Pd", "Pd", "Pd", "Pd", "Pd", "Pd", "Ti", "Ti", "Ti"], "cartesian_positions_angstrom": [[-2.926, 2.766, -12.886], [-8.482, 6.575, -12.374], [-7.936, 3.347, -12.121], [-4.528, 0.856, -11.969], [-5.16, 3.764, -11.869], [-2.594, 4.639, -11.077], [-1.653, 1.04, -10.825], [-6.741, 1.958, -10.235], [-7.598, 5.322, -10.233], [-4.806, 5.805, -10.145], [-3.692, 2.406, -9.949], [-1.285, 0.743, -8.529], [-7.547, 2.928, -8.498], [-6.302, 0.69, -8.512], [-1.258, 5.093, -8.488], [-6.275, 5.095, -8.483], [-3.787, 5.082, -8.456], [-5.069, 2.88, -8.457], [-3.78, 0.724, -8.459], [-2.51, 2.924, -8.42], [-2.521, 5.82, -8.039], [-7.57, 1.444, -8.037], [-1.257, 3.643, -8.018], [-6.291, 3.638, -7.988], [-7.555, 5.817, -7.985], [-2.518, 1.46, -7.975], [-5.055, 1.422, -7.979], [-3.782, 3.644, -7.975], [-5.043, 5.822, -7.944], [-2.511, 5.822, -6.442], [-7.56, 1.457, -6.429], [-1.255, 3.643, -6.427], [-7.55, 5.807, -6.422], [-6.282, 3.631, -6.414], [-3.789, 3.623, -6.412], [-2.513, 1.446, -6.408], [-5.039, 1.444, -6.41], [-5.038, 5.818, -6.399], [0.004, -0.003, -5.928], [-2.526, 4.364, -5.928], [-6.298, 2.175, -5.91], [-1.262, 2.188, -5.914], [-2.51, -0.007, -5.914], [-7.545, 4.356, -5.918], [-3.774, 2.175, -5.907], [-5.031, 4.362, -5.905], [-6.302, 6.538, -5.899], [-2.521, 4.368, -4.377], [-3.771, 6.536, -4.37], [-0.003, 0.001, -4.372], [-6.297, 2.181, -4.362], [-1.256, 2.183, -4.366], [-3.782, 2.177, -4.362], [-7.555, 4.36, -4.37], [-5.037, 4.362, -4.365], [-6.296, 6.54, -4.358], [-5.038, 2.908, -3.85], [-6.297, 5.085, -3.849], [-6.298, 0.727, -3.854], [-2.518, 2.912, -3.861], [-3.777, 5.087, -3.852], [-3.773, 0.723, -3.851], [-7.554, 2.906, -3.851], [-1.263, 5.086, -3.858], [-1.258, 0.729, -3.855], [-5.036, 2.907, -2.313], [-6.294, 5.088, -2.313], [-6.294, 0.727, -2.313], [-2.518, 2.907, -2.313], [-3.777, 5.088, -2.313], [-3.777, 0.727, -2.313], [-7.553, 2.907, -2.313], [-1.259, 5.088, -2.313], [-1.259, 0.727, -2.313], [-3.777, 3.634, -1.799], [-5.036, 5.814, -1.799], [-5.036, 1.454, -1.799], [-1.259, 3.634, -1.799], [-2.518, 5.814, -1.799], [-2.518, 1.454, -1.799], [-6.294, 3.634, -1.799], [-7.553, 5.814, -1.799], [-7.553, 1.454, -1.799], [-3.777, 3.634, -0.257], [-5.036, 5.814, -0.257], [-5.036, 1.454, -0.257], [-1.259, 3.634, -0.257], [-2.518, 5.814, -0.257], [-2.518, 1.454, -0.257], [-6.294, 3.634, -0.257], [-7.553, 5.814, -0.257], [-7.553, 1.454, -0.257], [-2.518, 4.361, 0.257], [-3.777, 6.541, 0.257], [-3.777, 2.18, 0.257], [-7.553, 4.361, 0.257], [-1.259, 6.541, 0.257], [-1.259, 2.18, 0.257], [-5.036, 4.361, 0.257], [-6.294, 6.541, 0.257], [-6.294, 2.18, 0.257], [-2.518, 4.361, 1.799], [-3.777, 6.541, 1.799], [-3.777, 2.18, 1.799], [-7.553, 4.361, 1.799], [-1.259, 6.541, 1.799], [-1.259, 2.18, 1.799], [-5.036, 4.361, 1.799], [-6.294, 6.541, 1.799], [-6.294, 2.18, 1.799], [-1.259, 5.088, 2.313], [-1.259, 0.727, 2.313], [-2.518, 2.907, 2.313], [-6.294, 5.088, 2.313], [-6.294, 0.727, 2.313], [-7.553, 2.907, 2.313], [-3.777, 5.088, 2.313], [-3.777, 0.727, 2.313], [-5.036, 2.907, 2.313], [-1.26, 5.091, 3.853], [-1.258, 0.728, 3.852], [-2.517, 2.909, 3.852], [-6.295, 5.089, 3.851], [-6.292, 0.727, 3.853], [-7.553, 2.907, 3.853], [-3.777, 5.092, 3.85], [-3.777, 0.725, 3.848], [-5.034, 2.911, 3.854], [-5.036, 5.816, 4.364], [-3.774, 3.639, 4.366], [-2.519, 1.453, 4.358], [-7.554, 5.814, 4.364], [-7.553, 1.452, 4.365], [-1.258, 3.636, 4.365], [-5.032, 1.455, 4.36], [-2.518, 5.816, 4.363], [-6.295, 3.636, 4.367], [-3.774, 3.641, 5.904], [-5.035, 5.819, 5.902], [-7.55, 1.456, 5.906], [-2.516, 1.456, 5.898], [-5.037, 1.456, 5.9], [-7.558, 5.816, 5.904], [-6.295, 3.64, 5.908], [-2.518, 5.819, 5.905], [-1.254, 3.638, 5.909], [-3.774, 2.184, 6.406], [-5.034, 4.367, 6.414], [-6.295, 2.185, 6.419], [-5.038, 0.002, 6.412], [-7.553, 4.365, 6.426], [-1.26, 6.545, 6.423], [-2.513, 4.364, 6.418], [-1.257, 2.18, 6.416], [-2.517, 0.006, 6.414], [-3.779, 2.186, 7.946], [-5.037, 4.367, 7.953], [-6.297, 2.184, 7.962], [-5.035, 0.002, 7.954], [-7.558, 4.36, 7.974], [-1.261, 6.54, 7.974], [-2.52, 4.364, 7.963], [-1.259, 2.18, 7.972], [-3.774, 6.543, 7.96], [-5.037, 2.912, 8.457], [-6.293, 0.731, 8.457], [-6.291, 5.094, 8.46], [-3.774, 0.736, 8.456], [-3.78, 5.089, 8.469], [-2.522, 2.91, 8.467], [-1.261, 0.725, 8.484], [-7.555, 2.902, 8.488], [-1.266, 5.086, 8.483], [-5.036, 2.896, 9.998], [-6.291, 5.079, 10.023], [-3.763, 0.751, 10.023], [-6.299, 0.724, 10.025], [-2.518, 2.904, 10.035], [-3.782, 5.081, 10.041], [-1.268, 5.077, 10.069], [-7.555, 2.894, 10.088], [-1.246, 0.725, 10.091], [-7.567, 5.798, 10.465], [-6.291, 3.638, 10.501], [-5.005, 5.838, 10.502], [-5.035, 1.454, 10.507], [-3.8, 3.622, 10.528], [-1.263, 3.628, 10.534], [-2.515, 1.484, 10.551], [-2.528, 5.787, 10.554], [-7.537, 1.429, 10.574], [-6.374, 6.318, 11.997], [-5.264, 2.919, 12.192], [-2.474, 3.412, 12.281], [-2.051, 0.236, 12.292], [-7.141, 1.132, 12.906], [-7.467, 4.086, 13.129], [-4.895, 4.964, 13.915], [-4.273, 1.33, 14.021], [-2.121, 5.373, 14.18], [-1.58, 2.17, 14.427], [-7.132, 5.963, 14.936], [-6.449, 2.722, 15.067], [-2.681, 0.125, 15.657], [-3.456, 3.444, 15.588], [-7.633, 0.669, 16.255], [-8.326, 4.093, 16.337], [-4.914, 1.171, 16.864], [-5.642, 4.806, 16.914], [-2.259, 1.961, 17.452], [-2.943, 5.277, 17.556], [-7.128, 2.545, 18.059], [-7.759, 5.87, 18.216], [-4.143, 3.249, 18.698], [-3.516, 0.031, 18.858], [-1.408, 3.848, 19.364], [-0.831, 0.615, 19.469], [-6.262, 4.312, 20.0], [-5.732, 1.402, 20.052], [-3.578, 5.027, 20.586], [-3.013, 1.912, 20.657], [-8.45, 5.672, 21.333], [-7.964, 2.451, 21.255], [-5.455, 6.395, 21.848]]}, "structure_relaxed_in_r2scan": {"lattice_angstrom": [[-1.259, 6.541, 0.0], [-7.553, 0.0, 0.0], [-2.068, 0.402, 34.838]], "species": ["Ti", "Pd", "Pd", "Pd", "Pd", "Pd", "Pd", "Ti", "Ti", "Ti", "Ti", "C", "C", "C", "C", "C", "C", "C", "C", "C", "C", "C", "C", "C", "C", "C", "C", "C", "C", "C", "C", "C", "C", "C", "C", "C", "C", "C", "C", "C", "C", "C", "C", "C", "C", "C", "C", "C", "C", "C", "C", "C", "C", "C", "C", "C", "C", "C", "C", "C", "C", "C", "C", "C", "C", "C", "C", "C", "C", "C", "C", "C", "C", "C", "C", "C", "C", "C", "C", "C", "C", "C", "C", "C", "C", "C", "C", "C", "C", "C", "C", "C", "C", "C", "C", "C", "C", "C", "C", "C", "C", "C", "C", "C", "C", "C", "C", "C", "C", "C", "C", "C", "C", "C", "C", "C", "C", "C", "C", "C", "C", "C", "C", "C", "C", "C", "C", "C", "C", "C", "C", "C", "C", "C", "C", "C", "C", "C", "C", "C", "C", "C", "C", "C", "C", "C", "C", "C", "C", "C", "C", "C", "C", "C", "C", "C", "C", "C", "C", "C", "C", "C", "C", "C", "C", "C", "C", "C", "C", "C", "C", "C", "C", "C", "C", "C", "C", "C", "C", "C", "C", "C", "C", "C", "C", "C", "C", "C", "C", "C", "C", "Ti", "Ti", "Ti", "Ti", "Pd", "Pd", "Pd", "Pd", "Pd", "Pd", "Ti", "Ti", "Ti", "Ti", "Pd", "Pd", "Pd", "Pd", "Pd", "Pd", "Ti", "Ti", "Ti", "Ti", "Pd", "Pd", "Pd", "Pd", "Pd", "Pd", "Ti", "Ti", "Ti"], "cartesian_positions_angstrom": [[-2.802, 2.706, -12.909], [-8.33, 6.576, -12.356], [-7.809, 3.36, -12.155], [-4.324, 0.82, -12.036], [-5.065, 3.678, -11.838], [-2.512, 4.525, -11.093], [-1.587, 0.972, -10.832], [-6.681, 2.035, -10.241], [-7.673, 5.422, -10.186], [-4.835, 5.664, -10.156], [-3.644, 2.266, -9.923], [-1.269, 0.748, -8.511], [-7.544, 2.936, -8.505], [-6.295, 0.706, -8.484], [-1.276, 5.093, -8.481], [-6.281, 5.093, -8.474], [-3.765, 5.09, -8.454], [-5.067, 2.88, -8.469], [-3.781, 0.717, -8.442], [-2.495, 2.934, -8.432], [-2.518, 5.832, -8.03], [-7.566, 1.459, -8.023], [-1.25, 3.647, -8.025], [-6.295, 3.639, -7.994], [-7.555, 5.82, -7.974], [-2.503, 1.456, -7.977], [-5.048, 1.432, -7.959], [-3.776, 3.647, -7.986], [-5.032, 5.82, -7.951], [-2.516, 5.825, -6.436], [-7.549, 1.46, -6.432], [-1.251, 3.636, -6.435], [-7.552, 5.812, -6.411], [-6.288, 3.634, -6.422], [-3.783, 3.628, -6.415], [-2.517, 1.457, -6.414], [-5.035, 1.446, -6.404], [-5.032, 5.813, -6.401], [-0.001, 0.005, -5.924], [-2.514, 4.363, -5.93], [-6.292, 2.18, -5.912], [-1.256, 2.185, -5.921], [-2.514, 0.003, -5.913], [-7.55, 4.358, -5.918], [-3.776, 2.178, -5.905], [-5.036, 4.359, -5.907], [-6.293, 6.538, -5.902], [-2.515, 4.361, -4.376], [-3.776, 6.543, -4.367], [0.0, 0.004, -4.372], [-6.297, 2.178, -4.365], [-1.254, 2.181, -4.371], [-3.777, 2.185, -4.363], [-7.555, 4.363, -4.37], [-5.03, 4.36, -4.363], [-6.292, 6.534, -4.36], [-5.038, 2.908, -3.852], [-6.293, 5.082, -3.852], [-6.292, 0.723, -3.855], [-2.514, 2.907, -3.858], [-3.771, 5.088, -3.856], [-3.777, 0.73, -3.854], [-7.552, 2.91, -3.855], [-1.26, 5.091, -3.859], [-1.259, 0.727, -3.856], [-5.036, 2.907, -2.313], [-6.294, 5.088, -2.313], [-6.294, 0.727, -2.313], [-2.518, 2.907, -2.313], [-3.777, 5.088, -2.313], [-3.777, 0.727, -2.313], [-7.553, 2.907, -2.313], [-1.259, 5.088, -2.313], [-1.259, 0.727, -2.313], [-3.777, 3.634, -1.799], [-5.036, 5.814, -1.799], [-5.036, 1.454, -1.799], [-1.259, 3.634, -1.799], [-2.518, 5.814, -1.799], [-2.518, 1.454, -1.799], [-6.294, 3.634, -1.799], [-7.553, 5.814, -1.799], [-7.553, 1.454, -1.799], [-3.777, 3.634, -0.257], [-5.036, 5.814, -0.257], [-5.036, 1.454, -0.257], [-1.259, 3.634, -0.257], [-2.518, 5.814, -0.257], [-2.518, 1.454, -0.257], [-6.294, 3.634, -0.257], [-7.553, 5.814, -0.257], [-7.553, 1.454, -0.257], [-2.518, 4.361, 0.257], [-3.777, 6.541, 0.257], [-3.777, 2.18, 0.257], [-7.553, 4.361, 0.257], [-1.259, 6.541, 0.257], [-1.259, 2.18, 0.257], [-5.036, 4.361, 0.257], [-6.294, 6.541, 0.257], [-6.294, 2.18, 0.257], [-2.518, 4.361, 1.799], [-3.777, 6.541, 1.799], [-3.777, 2.18, 1.799], [-7.553, 4.361, 1.799], [-1.259, 6.541, 1.799], [-1.259, 2.18, 1.799], [-5.036, 4.361, 1.799], [-6.294, 6.541, 1.799], [-6.294, 2.18, 1.799], [-1.259, 5.088, 2.313], [-1.259, 0.727, 2.313], [-2.518, 2.907, 2.313], [-6.294, 5.088, 2.313], [-6.294, 0.727, 2.313], [-7.553, 2.907, 2.313], [-3.777, 5.088, 2.313], [-3.777, 0.727, 2.313], [-5.036, 2.907, 2.313], [-1.258, 5.087, 3.855], [-1.259, 0.725, 3.854], [-2.517, 2.906, 3.854], [-6.293, 5.089, 3.855], [-6.295, 0.728, 3.856], [-7.554, 2.907, 3.855], [-3.777, 5.087, 3.854], [-3.776, 0.73, 3.854], [-5.037, 2.908, 3.854], [-5.034, 5.818, 4.366], [-3.776, 3.633, 4.366], [-2.516, 1.453, 4.369], [-7.553, 5.815, 4.369], [-7.555, 1.453, 4.368], [-1.259, 3.633, 4.37], [-5.036, 1.455, 4.367], [-2.517, 5.813, 4.366], [-6.296, 3.635, 4.368], [-3.778, 3.638, 5.907], [-5.032, 5.817, 5.908], [-7.553, 1.452, 5.912], [-2.518, 1.453, 5.911], [-5.037, 1.456, 5.908], [-7.552, 5.816, 5.913], [-6.298, 3.636, 5.912], [-2.516, 5.811, 5.909], [-1.256, 3.632, 5.915], [-3.777, 2.185, 6.414], [-5.039, 4.364, 6.419], [-6.297, 2.181, 6.421], [-5.033, 0.002, 6.419], [-7.555, 4.362, 6.434], [-1.261, 6.539, 6.426], [-2.517, 4.359, 6.424], [-1.259, 2.176, 6.426], [-2.512, -0.0, 6.422], [-3.775, 2.182, 7.957], [-5.035, 4.366, 7.963], [-6.298, 2.178, 7.967], [-5.032, 0.006, 7.961], [-7.552, 4.358, 7.988], [-1.259, 6.536, 7.976], [-2.517, 4.361, 7.971], [-1.257, 2.174, 7.979], [-3.775, 6.537, 7.968], [-5.036, 2.909, 8.454], [-6.293, 0.724, 8.469], [-6.287, 5.098, 8.473], [-3.771, 0.733, 8.46], [-3.778, 5.084, 8.476], [-2.517, 2.908, 8.468], [-1.26, 0.719, 8.487], [-7.555, 2.896, 8.493], [-1.263, 5.084, 8.489], [-5.037, 2.901, 10.004], [-6.293, 5.074, 10.042], [-3.762, 0.747, 10.015], [-6.305, 0.721, 10.032], [-2.513, 2.901, 10.031], [-3.775, 5.081, 10.048], [-1.266, 5.072, 10.078], [-7.551, 2.889, 10.087], [-1.243, 0.724, 10.08], [-7.575, 5.785, 10.489], [-6.304, 3.631, 10.51], [-5.001, 5.839, 10.523], [-5.029, 1.464, 10.498], [-3.788, 3.627, 10.528], [-1.239, 3.628, 10.537], [-2.517, 1.475, 10.539], [-2.525, 5.785, 10.559], [-7.538, 1.431, 10.567], [-6.417, 6.452, 11.976], [-5.235, 3.053, 12.21], [-2.399, 3.336, 12.244], [-2.11, 0.168, 12.298], [-7.205, 1.206, 12.896], [-7.537, 4.199, 13.154], [-4.977, 5.049, 13.884], [-4.457, 1.364, 14.083], [-2.238, 5.375, 14.218], [-1.721, 2.163, 14.402], [-7.238, 6.022, 14.963], [-6.52, 2.782, 15.028], [-2.81, 0.173, 15.667], [-3.582, 3.464, 15.571], [-7.756, 0.743, 16.276], [-8.398, 4.065, 16.309], [-5.054, 1.219, 16.946], [-5.713, 4.834, 16.794], [-2.408, 2.005, 17.495], [-3.044, 5.241, 17.499], [-7.223, 2.582, 18.081], [-7.814, 5.845, 18.188], [-4.294, 3.289, 18.702], [-3.624, 0.01, 18.81], [-1.509, 3.893, 19.388], [-0.889, 0.586, 19.395], [-6.395, 4.3, 20.098], [-5.795, 1.372, 19.944], [-3.708, 5.066, 20.58], [-3.095, 1.854, 20.61], [-8.532, 5.668, 21.32], [-8.042, 2.419, 21.221], [-5.588, 6.347, 21.867]]}}], "notes_on_the_results": {"notes": ["the search could add or remove atoms at the chemical potentials given, as if from a reservoir, and the interface energy includes what that gained; had the two crystals been their only source, with pure elements left over, the same cells would give 3.35 J/m², or less if those elements reacted in turn"]}, "run_times": ["structure search with the learned potential PET-MAD, 4 runs (138 to 242 atoms): 918 to 1,778 s each on 16 vCPUs (AMD EPYC).", "r²SCAN relaxation in our DFT code, 2 runs (224 to 242 atoms): 537 to 683 s each on 16 vCPUs (AMD EPYC, Intel Xeon).", "r²SCAN single point in our DFT code (242 atoms): 1,146 s on 16 vCPUs (Intel Xeon).", "r²SCAN single point in our DFT code (224 atoms): 207 s on 16 vCPUs (AMD EPYC)."]}